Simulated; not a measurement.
{"formula": "Cs2Mg5Sn3", "space_group": "I4/mmm", "property": "electric field gradients and quadrupole couplings", "method": {"name": "r²SCAN", "program": "dft", "known_error": "In our tests on 74 crystals, 83 quadrupole couplings of various elements lay typically 10% from the measured ones, and within 25% four times in five, though small ones can be far off."}, "notes": ["The gradients are for atoms at rest. Vzz is the tensor's principal value of largest size. A coupling is the size of eQVzz/h, for the isotope's tabulated quadrupole moment Q (Stone, IAEA, INDC(NDS)-0833, 2021). A site's number counts its element's sites in the structure's order.", "Spin–orbit coupling is left out, which can move the gradients at and beside Sn. In our tests it moved some heavy elements' by next to nothing, and Bi's in Bi₂Se₃ by over half."], "caution": "Some of these results are doubtful; see the notes after them.", "values": {"sites": {"Cs": {"Vzz_1e21_V_per_m2": 0.58, "asymmetry": 0.0, "isotope": "133Cs", "quadrupole_coupling_size_MHz": 0.048, "highest_NQR_line_MHz": 0.01}, "Mg1": {"Vzz_1e21_V_per_m2": -1.58, "asymmetry": 0.0, "Vzz_axis": "along c (towards a neighbouring Sn)", "isotope": "25Mg", "quadrupole_coupling_size_MHz": 7.62, "highest_NQR_line_MHz": 2.29}, "Mg2": {"Vzz_1e21_V_per_m2": -1.51, "asymmetry": 0.57, "Vzz_axis": "at right angles to c", "isotope": "25Mg", "quadrupole_coupling_size_MHz": 7.25, "highest_NQR_line_MHz": 2.06}, "Sn1": {"Vzz_1e21_V_per_m2": -13.1, "asymmetry": 0.0}, "Sn2": {"Vzz_1e21_V_per_m2": 9.6, "asymmetry": 0.0}}}, "structure": {"cell": {"a": 5.066, "c": 24.611}, "sites": [["Cs", "4e", 0, 0, 0.3018], ["Mg", "2a", 0, 0, 0], ["Mg", "8g", 0, 0.5, 0.0734], ["Sn", "2b", 0, 0, 0.5], ["Sn", "4e", 0, 0, 0.1296]], "relaxed_in": "r²SCAN", "starting_structure": "a calculated one, made by putting other elements into a structure from the Materials Project or the Crystallography Open Database and relaxing it with the learned potential PET-OMat"}, "ground_state": {"method": "r²SCAN", "program": "dft", "energy_above_hull_meV_per_atom": 0, "magnetic_order": "none"}, "notes_on_the_results": {"notes": ["At Cs, Sn1 and Sn2, a coarser mesh of k-points may change the gradient by up to a quarter, or by 0.04 × 10²¹ V/m² where it is small."]}, "run_times": {"this_property": ["r²SCAN single point with electric field gradients, 2 runs (10 atoms): 5 s (675 k-points) and 17 s (1,600 k-points) on 16 vCPUs."]}}